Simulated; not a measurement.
{"material": "amorphous SiO₂/largely crystalline HfO₂ with an oxide layer of 50% Ba and 50% W", "family": "dipole layers between amorphous silica and largely crystalline hafnia", "design": {"dopant": "Ba", "codopant": "W", "share": 50}, "added_cations_1e14_per_cm2": {"Ba": 3.63, "W": 3.63}, "method": "Learned potentials made this structure. NEP89 quenched the two films, and PET-MAD relaxed them, and then, with every mass set to 25 u, melted the middle of the stack at 5000 K, held it at 3200 K for 4.5 ps, cooled it to 1400 K in 9 ps and then to 100 K, and relaxed it. r²SCAN at 500 eV (PAW, Γ point, dipole correction) then relaxed it for up to 12 steps, towards 0.12 eV/Å. Atoms tagged 0 stayed where the potentials put them, and those tagged 2 moved as one body. The undoped stacks' and crystalline oxides' values were calculated beforehand in the DFT code, with the same PAW files. A threshold shift is the vacuum step of a blank, which is the same stack with a layer of HfO₂, less this stack's.", "check_against_measurements": "This method missed its check: for six elements, differences between mean shifts were 0.32 V off, where 0.25 was allowed and predicting no change gives 0.44. That supports a large change's direction, and not its size. The other quantities are unchecked. No measured shift was compared for Ba. No measured shift was compared for W.", "limits": "There is no silicon channel, gate metal or fixed charge, and the layer was put at the interface by hand. The potentials have no explicit long-range electrostatics. PET-MAD's energies favour large dipoles more than r²SCAN's do, so it probably exaggerates differences between layers. The slab's free faces can set its gap. The melt's height is fixed by an assumed volume for each oxide, which the added thickness mostly repeats.", "note": "This is one small glass. Its step scatters from glass to glass by 0.6 to 1.2 V, depending on the layer, so only the mean of many is a prediction. A state's shares are as the DFT code divides it among the atoms, and another division would give other shares.", "zero_of_the_shifts": "The blank only adds HfO₂ to HfO₂, which should shift nothing, yet its vacuum step lies 0.26 ± 0.05 V from that of the stack with no layer, for an unknown cause. So the zero of these shifts is unsure by about that much, and those from the blank were mostly more negative than the measured ones.", "threshold_shift_of_all_cells_V": {"mean": -0.804, "standard_error": 0.086, "cells": 128, "mean_from_the_stack_with_no_layer": -0.54}, "r2SCAN": {"vacuum_step_hafnia_less_silica_eV": -1.056, "slab_gap_eV": 3.597, "highest_filled_state_shares": {"O": 0.95, "Si": 0.0, "Hf": 0.04, "W": 0.0, "Ba": 0.0}, "lowest_empty_state_shares": {"O": 0.42, "Si": 0.0, "Hf": 0.06, "W": 0.52, "Ba": 0.0}, "threshold_shift_V": 0.26, "largest_force_left_eV_per_angstrom": 0.094, "dopants": {"Ba": {"effective_coordination_number": 5.34, "oxygen_bond_angstrom": 2.707, "share_of_its_oxygens_on_Si": 0.32, "share_of_its_oxygens_on_Hf": 0.42}, "W": {"effective_coordination_number": 4.27, "oxygen_bond_angstrom": 1.815, "share_of_its_oxygens_on_Si": 0.11, "share_of_its_oxygens_on_Hf": 0.56}}, "Si_O_Si_bridges": 45, "oxygens_on_one_Si": 7, "O_O_bonds": 0}, "structure_from_the_learned_potentials": {"cell_angstrom": [10.5, 10.5, 30.0], "elements": "O Si O O Si O O O Si O O O Si Si O O Si O O Si Si Si O O O O O O O Si Si O O Si O Si Si O Si O O O O O O O Si O O Si O Si O Si O Si O O O Si O O O Si O O Si Si O O O O O O Hf O O Hf O Hf O Hf O O Hf O O O O O O Hf O O Hf Hf O O Hf O Hf O O O O O O Hf Hf Hf O Hf O Hf Hf O Hf O O O O Hf O O O Hf Hf O O Hf O O O Hf O O Hf O O O Hf O O O W O O O O Ba O O Ba Ba O O O O W O O O W Ba O O W O", "tags": "111010011110011110000000011011011100110100001000111110100110100100001011222122221211212122112121111122112111112221121122112212211222121112221221111111111111111111111111", "positions_angstrom": [[8.913, 8.758, 12.664], [8.795, 10.088, 11.722], [6.006, 6.217, 9.074], [5.727, 4.44, 7.312], [2.907, 7.968, 11.119], [9.86, 3.636, 5.912], [4.069, 10.345, 7.651], [7.81, 7.676, 10.537], [0.542, 1.68, 11.729], [6.778, 3.79, 9.58], [7.543, 2.842, 17.072], [3.89, 1.062, 5.308], [5.192, 7.603, 6.096], [6.163, 1.08, 11.026], [0.835, 5.006, 10.125], [3.235, 5.7, 9.055], [1.657, 6.118, 9.269], [2.062, 2.992, 5.661], [9.553, 6.292, 6.07], [6.739, 4.906, 8.47], [4.602, 10.347, 6.106], [10.162, 10.208, 6.538], [0.714, 2.523, 7.849], [4.682, 3.587, 5.224], [3.867, 2.398, 7.567], [8.326, 5.03, 18.628], [2.058, 1.33, 12.301], [0.279, 1.008, 5.741], [8.937, 2.252, 9.391], [8.487, 8.618, 9.368], [3.622, 2.554, 5.947], [1.7, 7.539, 10.087], [4.748, 1.002, 11.882], [8.268, 4.298, 17.095], [6.201, 0.14, 6.273], [4.479, 6.776, 8.94], [8.477, 7.264, 11.982], [0.685, 1.335, 10.182], [4.22, 1.172, 8.593], [3.168, 1.145, 9.817], [7.399, 4.626, 5.336], [4.439, 8.884, 5.398], [8.222, 4.952, 7.783], [5.248, 6.187, 5.302], [5.668, 1.132, 9.446], [1.017, 6.368, 7.778], [5.783, 4.693, 5.72], [9.318, 7.638, 8.406], [7.553, 6.613, 13.129], [10.423, 4.863, 11.507], [2.863, 9.57, 11.461], [3.224, 0.63, 11.353], [9.874, 0.662, 12.367], [8.778, 4.847, 6.237], [7.198, 10.393, 11.5], [7.301, 9.563, 6.776], [8.658, 9.953, 5.997], [0.111, 3.157, 12.086], [2.665, 7.277, 12.538], [10.303, 7.266, 7.162], [7.135, 2.328, 11.456], [10.142, 0.188, 8.092], [4.367, 7.405, 7.467], [8.033, 3.196, 10.384], [7.586, 9.566, 8.379], [0.325, 8.695, 6.508], [10.347, 1.604, 8.86], [0.586, 2.57, 6.233], [8.872, 4.403, 11.002], [6.732, 8.081, 6.374], [9.369, 9.655, 10.274], [4.273, 7.766, 10.222], [8.764, 9.436, 22.761], [5.264, 6.714, 22.96], [1.765, 8.188, 24.346], [6.577, 8.382, 20.272], [3.506, 1.792, 24.77], [0.011, 0.351, 23.24], [5.257, 4.184, 22.764], [0.011, 5.6, 23.247], [8.858, 0.477, 15.452], [5.266, 8.187, 24.351], [4.513, 4.442, 16.929], [0.116, 2.615, 20.994], [7.012, 0.35, 23.247], [3.84, 8.21, 20.631], [7.01, 1.789, 24.775], [7.191, 5.414, 21.107], [0.014, 9.483, 24.713], [1.762, 6.713, 22.958], [2.454, 3.886, 14.706], [9.052, 3.948, 20.594], [1.761, 1.464, 22.954], [2.13, 6.576, 15.113], [8.758, 2.936, 24.351], [1.932, 9.15, 20.719], [1.887, 2.337, 19.174], [3.422, 1.771, 16.897], [7.409, 1.786, 18.786], [6.612, 7.151, 17.613], [1.759, 2.935, 24.348], [7.017, 9.483, 24.724], [0.868, 1.002, 17.259], [9.427, 7.35, 15.509], [3.514, 7.044, 24.77], [5.303, 5.525, 19.271], [3.356, 5.435, 21.23], [5.574, 3.95, 20.642], [0.172, 1.226, 19.389], [3.627, 3.158, 18.385], [0.011, 1.789, 24.771], [3.512, 5.6, 23.245], [8.763, 6.714, 22.959], [3.335, 6.539, 19.617], [1.791, 3.86, 20.7], [8.761, 1.466, 22.958], [7.62, 6.952, 15.081], [0.098, 5.2, 21.01], [3.516, 9.486, 24.722], [0.015, 7.041, 24.774], [0.02, 10.285, 21.04], [8.501, 9.426, 20.583], [5.269, 9.434, 22.765], [5.262, 1.462, 22.961], [7.238, 5.18, 16.126], [8.765, 8.187, 24.348], [7.011, 5.599, 23.248], [9.277, 2.68, 18.943], [4.177, 5.17, 13.194], [3.511, 0.35, 23.244], [7.002, 4.232, 24.725], [1.768, 9.435, 22.761], [1.566, 7.445, 19.759], [5.258, 2.938, 24.35], [6.868, 0.238, 20.996], [8.983, 7.725, 19.662], [5.064, 9.804, 20.439], [8.753, 4.186, 22.767], [7.016, 7.04, 24.776], [1.759, 4.184, 22.764], [7.285, 6.687, 19.497], [0.004, 4.232, 24.721], [3.507, 4.235, 24.722], [3.386, 0.146, 21.176], [2.526, 5.441, 13.774], [4.064, 10.236, 18.613], [6.93, 8.843, 15.301], [5.508, 2.651, 18.919], [8.814, 0.212, 19.106], [0.842, 8.545, 14.058], [1.04, 5.166, 12.759], [9.745, 4.362, 16.496], [5.092, 3.273, 14.618], [0.263, 2.507, 15.234], [3.744, 3.124, 20.539], [5.294, 6.638, 15.301], [2.54, 9.583, 16.189], [1.513, 10.06, 19.003], [2.583, 0.215, 17.501], [3.776, 7.069, 17.615], [7.289, 2.866, 20.625], [6.68, 0.29, 17.503], [5.175, 6.165, 16.97], [0.356, 6.509, 17.547], [6.163, 0.978, 14.708], [2.37, 4.823, 18.864], [7.184, 0.049, 15.777], [9.85, 6.459, 11.795]]}, "structure_after_r2SCAN": {"cell_angstrom": [10.5, 10.5, 30.0], "elements": "O Si O O Si O O O Si O O O Si Si O O Si O O Si Si Si O O O O O O O Si Si O O Si O Si Si O Si O O O O O O O Si O O Si O Si O Si O Si O O O Si O O O Si O O Si Si O O O O O O Hf O O Hf O Hf O Hf O O Hf O O O O O O Hf O O Hf Hf O O Hf O Hf O O O O O O Hf Hf Hf O Hf O Hf Hf O Hf O O O O Hf O O O Hf Hf O O Hf O O O Hf O O Hf O O O Hf O O O W O O O O Ba O O Ba Ba O O O O W O O O W Ba O O W O", "tags": "111010011110011110000000011011011100110100001000111110100110100100001011222122221211212122112121111122112111112221121122112212211222121112221221111111111111111111111111", "positions_angstrom": [[9.025, 8.765, 12.622], [8.842, 10.09, 11.693], [6.008, 6.219, 9.068], [5.727, 4.44, 7.312], [2.896, 8.007, 11.05], [9.86, 3.636, 5.912], [4.069, 10.345, 7.651], [7.831, 7.696, 10.538], [0.576, 1.68, 11.691], [6.799, 3.81, 9.597], [8.167, 2.927, 16.766], [3.89, 1.062, 5.308], [5.192, 7.603, 6.096], [6.188, 1.066, 11.011], [0.898, 4.972, 10.103], [3.252, 5.692, 9.053], [1.676, 6.113, 9.25], [2.062, 2.992, 5.661], [9.553, 6.292, 6.07], [6.739, 4.906, 8.47], [4.602, 10.347, 6.106], [10.162, 10.208, 6.538], [0.714, 2.523, 7.849], [4.682, 3.587, 5.224], [3.867, 2.398, 7.567], [8.809, 5.15, 18.337], [2.082, 1.33, 12.299], [0.279, 1.008, 5.741], [8.941, 2.242, 9.407], [8.497, 8.626, 9.362], [3.622, 2.554, 5.947], [1.71, 7.561, 10.013], [4.776, 0.984, 11.883], [8.716, 4.456, 16.796], [6.201, 0.14, 6.273], [4.479, 6.776, 8.94], [8.593, 7.274, 11.937], [0.721, 1.324, 10.154], [4.22, 1.172, 8.593], [3.185, 1.193, 9.823], [7.399, 4.626, 5.336], [4.439, 8.884, 5.398], [8.222, 4.952, 7.783], [5.248, 6.187, 5.302], [5.675, 1.124, 9.439], [1.017, 6.368, 7.778], [5.783, 4.693, 5.72], [9.318, 7.638, 8.406], [7.756, 6.596, 13.122], [10.487, 4.872, 11.487], [2.849, 9.601, 11.402], [3.25, 0.649, 11.342], [9.898, 0.691, 12.318], [8.778, 4.847, 6.237], [7.243, 10.399, 11.472], [7.301, 9.563, 6.776], [8.658, 9.953, 5.997], [0.2, 3.167, 12.051], [2.627, 7.33, 12.464], [10.303, 7.266, 7.162], [7.123, 2.34, 11.456], [10.142, 0.188, 8.092], [4.367, 7.405, 7.467], [8.049, 3.203, 10.399], [7.586, 9.566, 8.379], [0.325, 8.695, 6.508], [10.347, 1.604, 8.86], [0.586, 2.57, 6.233], [8.912, 4.372, 11.049], [6.732, 8.081, 6.374], [9.398, 9.666, 10.24], [4.28, 7.793, 10.196], [9.353, 9.569, 22.443], [5.854, 6.846, 22.642], [2.354, 8.32, 24.028], [7.149, 8.535, 19.966], [4.096, 1.924, 24.452], [0.6, 0.484, 22.922], [5.847, 4.317, 22.446], [0.6, 5.733, 22.929], [9.412, 0.394, 15.297], [5.856, 8.319, 24.033], [4.927, 4.568, 16.61], [0.682, 2.73, 20.689], [7.602, 0.482, 22.929], [4.422, 8.365, 20.247], [7.599, 1.922, 24.457], [7.727, 5.595, 20.78], [0.604, 9.615, 24.395], [2.352, 6.846, 22.64], [2.716, 3.99, 14.585], [9.619, 4.085, 20.291], [2.35, 1.596, 22.636], [2.332, 6.689, 15.024], [9.348, 3.069, 24.033], [2.51, 9.315, 20.403], [2.477, 2.401, 18.877], [3.978, 1.905, 16.574], [7.975, 1.935, 18.521], [7.084, 7.34, 17.253], [2.348, 3.068, 24.029], [7.607, 9.616, 24.405], [1.395, 1.149, 16.945], [9.747, 7.583, 15.437], [4.103, 7.176, 24.452], [5.834, 5.692, 18.902], [4.009, 5.536, 20.918], [6.12, 4.126, 20.321], [0.727, 1.343, 19.067], [4.181, 3.267, 18.078], [0.6, 1.921, 24.453], [4.101, 5.733, 22.927], [9.352, 6.846, 22.641], [3.827, 6.673, 19.346], [2.362, 3.929, 20.402], [9.35, 1.599, 22.64], [7.952, 7.175, 15.025], [0.675, 5.315, 20.687], [4.106, 9.618, 24.404], [0.605, 7.173, 24.456], [0.599, 10.42, 20.727], [9.067, 9.553, 20.254], [5.859, 9.566, 22.447], [5.852, 1.595, 22.643], [7.58, 5.296, 15.929], [9.354, 8.32, 24.03], [7.601, 5.731, 22.93], [9.847, 2.82, 18.656], [4.241, 5.336, 12.952], [4.101, 0.482, 22.926], [7.591, 4.364, 24.407], [2.358, 9.567, 22.442], [2.085, 7.569, 19.572], [5.848, 3.07, 24.032], [7.45, 0.396, 20.647], [9.516, 7.854, 19.303], [5.635, 9.963, 20.081], [9.342, 4.318, 22.449], [7.605, 7.172, 24.458], [2.348, 4.317, 22.446], [7.797, 6.848, 19.149], [0.593, 4.364, 24.403], [4.096, 4.367, 24.404], [3.982, 0.289, 20.86], [2.632, 5.549, 13.664], [4.59, 10.39, 18.28], [7.202, 9.085, 15.014], [6.097, 2.863, 18.58], [9.387, 0.336, 18.786], [1.066, 8.814, 14.064], [1.054, 5.185, 12.791], [10.162, 4.622, 16.151], [5.397, 3.47, 14.225], [0.501, 2.637, 14.994], [4.323, 3.222, 20.228], [5.63, 6.767, 15.052], [3.074, 9.748, 15.854], [2.053, 10.166, 18.669], [3.113, 0.368, 17.176], [4.194, 7.194, 17.354], [7.839, 3.035, 20.339], [7.19, 0.437, 17.283], [5.593, 6.28, 16.716], [0.81, 6.63, 17.362], [6.859, 1.343, 14.474], [2.898, 4.915, 18.603], [7.679, 0.228, 15.545], [9.942, 6.479, 11.636]]}, "run_times": ["melt and quench of 2 cells with the learned potential PET-MAD, 64 runs (168 atoms): 2,217 to 6,016 s each on 4 vCPUs (AMD EPYC, Intel Xeon).", "r²SCAN relaxation, 128 runs (168 atoms): 144 to 1,282 s each on 16 vCPUs (AMD EPYC, Intel Xeon).", "HSE06 single point, 4 runs (168 atoms): 447 to 1,241 s each on 16 vCPUs (AMD EPYC, Intel Xeon)."]}